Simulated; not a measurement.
{"formula": "Fe2MnSi", "space_group": "P4/mmm", "property": "electric field gradients and quadrupole couplings", "method": {"name": "r²SCAN", "program": "dft", "known_error": "In our tests on 74 crystals, none a known magnet or with a U, 83 quadrupole couplings lay typically 10% from the measured ones, but small ones can be far off, and in four salts with nearly degenerate d orbitals Fe's Mössbauer splittings were mostly 1.6 to 3 times too large."}, "notes": ["The gradients are for atoms at rest. Vzz is the tensor's principal value of largest size. A coupling is the size of eQVzz/h, for the isotope's tabulated quadrupole moment Q (Stone, IAEA, INDC(NDS)-0833, 2021).", "The gradients are those of the magnetic state, whose order, uneven filling of the orbitals or slight distortion can give a site a gradient or an asymmetry that the structure's symmetry forbids. Where it makes a site's atoms differ, the largest is given. An NQR line leaves out the hyperfine field of that order, which would split it.", "The remaining notes are on the crystal's structure and ground state.", "r²SCAN puts the magnetic metals Cr, Fe and Co too low in energy beside many of their compounds, so one that has been made can seem unstable, most of all where that element is among its competing phases.", "r²SCAN can give a metal moments that are too large, or that the real one lacks, and can choose the wrong order."], "caution": "Some of these results are doubtful; see the notes after them.", "structure": {"cell": {"a": 3.536, "c": 3.724}, "sites": [["Fe", "2e", 0, 0.5, 0.5], ["Mn", "1a", 0, 0, 0], ["Si", "1c", 0.5, 0.5, 0]], "relaxed_in": "r²SCAN", "starting_structure": "a calculated one from the Alexandria database"}, "values": {"sites": {"Fe": {"Vzz_1e21_V_per_m2": -5.83, "asymmetry": 0.19}, "Mn": {"Vzz_1e21_V_per_m2": -6.56, "asymmetry": 0.0, "Vzz_axis": "along c", "isotope": "55Mn", "quadrupole_coupling_size_MHz": 52.4, "highest_NQR_line_MHz": 15.7}, "Si": {"Vzz_1e21_V_per_m2": 0.98, "asymmetry": 0.0}}}, "ground_state": {"method": "r²SCAN", "program": "dft", "energy_above_hull_meV_per_atom": 41, "magnetic_order": "ferromagnetic"}, "notes_on_the_results": {"notes": ["By Löwdin's projections, Mn's d orbitals hold 5.91 electrons, and dxy + dx²−y² − (dxz + dyz)/2 − dz² is −0.14, with z along the axis of Vzz. These counts move charge from anions to cations, so they compare only between sites with like neighbours, and to about 0.03 electron. A positive imbalance makes Vzz more positive, but uneven p orbitals, which aren't counted, often outweigh it.", "At Fe and Si, a coarser mesh of k-points may change the gradient by up to a quarter, or by 0.04 × 10²¹ V/m² where it is small."]}, "run_times": {"this_property": ["r²SCAN single point with electric field gradients, 2 runs (4 atoms, spin-polarised): 35 s (8,192 k-points) and 83 s (20,328 k-points) on 16 vCPUs (AMD EPYC).", "r²SCAN single point (4 atoms, 4,394 k-points, spin-polarised): 69 s on 4 vCPUs (AMD EPYC).", "Together these used 36 vCPU-minutes."]}}